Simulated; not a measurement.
{"formula": "YInTe2", "space_group": "Pmmn", "property": "relaxed structure and formation energy", "method": {"name": "r²SCAN+rVV10", "program": "our DFT code"}, "notes": ["A learned potential took the relaxation's first steps, and DFT finished it. No distortion of lower symmetry was looked for, except any that an order of spins or orbitals brings, so the crystal may be unstable against one.", "The values with spin–orbit coupling rest on a further run, with no atom moved. All the others leave it out. In our tests on six compounds, our DFT code and VASP differed by 0.01 eV per atom on average in the coupling's effect on the formation energy.", "The hull is built from a list of measured and predicted phases of these elements, in the same method. Most of those were relaxed by a learned potential and then loosely by DFT, which in a few left the potential's cell as it was.", "In our tests the cohesive energies of 22 transition metals missed by 0.4 eV per atom on average, and a compound carries its elements' errors in proportion.", "A label such as Te1 counts that element's sites, in the structure's order.", "The formation energy is relative to hcp Y (ferromagnetic in r²SCAN+rVV10, unlike the real metal; the moments lower that metal by about 40 meV per Y atom), fcc In and trigonal Te."], "caution": "Some of these results are doubtful; see the notes after them.", "values": {"formation_energy_eV_per_atom": -1.102, "energy_above_hull_meV_per_atom": 61, "cohesive_energy_eV_per_atom": 4.1, "band_gap_eV": 0.1, "gap_is_direct": false, "least_direct_gap_eV": 0.59, "density_g_per_cm3": 5.78, "volume_Å3_per_atom": 32.96, "magnetic_order": "none", "formation_energy_with_spin_orbit_eV_per_atom": -1.092, "band_gap_with_spin_orbit_eV": 0.06, "least_direct_gap_with_spin_orbit_eV": 0.54, "dimensions_of_bonding": 3, "is_polar": false, "nearest_neighbours_Å": {"Y–Te": 3.02, "In–Te": 3.23}, "neighbours": {"Y": "6 Te (2 at 3.02, 2 at 3.11 and 2 at 3.19 Å) [YTe₆ octahedron]", "In": "6 Te (2 at 3.23, 2 at 3.35 and 2 at 3.43 Å) [InTe₆ octahedron, angles 78 to 101°]", "Te1": "4 Y (2 at 3.11 and 2 at 3.19 Å) and 2 In at 3.43 Å", "Te2": "2 Y at 3.02 Å and 4 In (2 at 3.23 and 2 at 3.35 Å)"}, "lowest_mixture_of_other_formulas": [{"formula": "Y2Te3", "space_group": "Fddd", "share_of_atoms": 0.625, "formation_energy_eV_per_atom": -1.685, "structure_is_from": "the Materials Project"}, {"formula": "In4Te3", "space_group": "Pnnm", "share_of_atoms": 0.292, "formation_energy_eV_per_atom": -0.377, "structure_is_from": "the Materials Project"}, {"formula": "In", "share_of_atoms": 0.083}], "energy_above_that_mixture_meV_per_atom": 61}, "structure": {"origin_choice": 2, "cell": {"a": 4.325, "b": 6.375, "c": 9.562}, "sites": [["Y", "2a", 0.25, 0.25, 0.1175], ["In", "2a", 0.25, 0.25, 0.6057], ["Te", "2b", 0.25, 0.75, 0.1164], ["Te", "2b", 0.25, 0.75, 0.6624]], "relaxed_in": "r²SCAN+rVV10", "before_relaxation": {"source": "a calculated one from the Alexandria database", "space_group": "Pmmn", "origin_choice": 2, "cell": {"a": 4.363, "b": 6.432, "c": 9.679}, "sites": [["Y", "2a", 0.25, 0.25, 0.1161], ["In", "2a", 0.25, 0.25, 0.606], ["Te", "2b", 0.25, 0.75, 0.1159], ["Te", "2b", 0.25, 0.75, 0.6664]]}}, "notes_on_the_results": {"notes": ["With a gap as narrow as this crystal's, r²SCAN+rVV10 can put the wrong valley lowest, as it does in Ge.", "Through its 6 Te, Y shares edges with 6 Y and 6 In, and corners with 2 Y (Y–Te–Y 180°) and 4 In. Through its 6 Te, In shares edges with 6 Y and 6 In, and corners with 4 Y and 2 In (In–Te–In 161°).", "Another structure of this formula, one built by analogy with a form of TlYTe₂, in space group R-3m, lies 42 meV per atom below the crystal. That structure has a formation energy of −1.144 eV per atom and 33.3 Å³ per atom, and is listed with 4 atoms in its primitive cell. On its own mesh of k-points, that structure's gap is 0.1 eV in r²SCAN+rVV10 (a full calculation, which looks between those k-points, may find it up to 1 eV narrower, or closed).", "No moments survive from a start with parallel spins.", "The band gap is indirect, from the zone-boundary point k = (0, 0, 0.5) to a point near k = (0.48, 0, 0). The least direct gap lies at the zone-boundary point k = (0, 0, 0.5). Here k is in the reciprocal axes of the conventional cell.", "In r²SCAN+rVV10, a gap as narrow as this crystal's is often half the real one, or less."], "on_the_method": {"known_error": "On compounds with a large volume per atom in our tests, it missed measured formation enthalpies by 0.06 eV per atom and volumes by 1.7% on average. Its competing phases and elements may have used any of our builds. Put on one zero, their energies agreed within 0.13 meV per atom in nine of ten, but about one magnetic run in fifty ended in another state."}}, "run_times": {"relaxation_and_ground_state": ["The learned potential PET-MAD, first guess at the structure, which DFT may not use (8 atoms): 15 s on 4 vCPUs (AMD EPYC).", "Our DFT code, r²SCAN+rVV10 single point, 5 runs (8 atoms): from 8 s (48 k-points, spin-polarised, light settings) to 18 s (192 k-points) on 4 vCPUs (Intel Xeon), summing to 56 s.", "Our DFT code, r²SCAN+rVV10 relaxation, 2 runs (8 atoms): 8 s (144 k-points, 4 steps) and 10 s (105 k-points, 7 steps) on 16 vCPUs (Intel Xeon).", "Our DFT code, r²SCAN+rVV10 single point with band energies (8 atoms, 96 k-points, bands at 109 k-points): 8 s on 16 vCPUs (Intel Xeon).", "Our DFT code, r²SCAN+rVV10 single point with band energies, 2 runs (8 atoms, 96 k-points): 12 s (bands at 7 k-points) and 15 s (bands at 15 k-points) on 4 vCPUs (Intel Xeon).", "Our DFT code, r²SCAN+rVV10+SOC single point with band energies (8 atoms, 48 k-points, bands at 13 k-points): 13 s on 16 vCPUs (Intel Xeon).", "Together these used 17 vCPU-minutes."]}}